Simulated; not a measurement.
{"formula": "La2Fe9Al", "space_group": "Cmmm", "property": "orbital make-up of the electronic states", "method": {"name": "r²SCAN, with Löwdin's projections of the states", "program": "our DFT code", "known_error": "In our tests on 61 crystals, our DFT code and VASP agreed within 0.05 eV on a centre and 1 point on a share nine times in ten, but another choice of orbitals often changes a share by 10 to 60% of itself, and typically moves a centre by 0.1 eV, or by 0.3 for an early metal's d and 0.7 for a metal's p."}, "notes": ["Our DFT code projects the states on free atoms' orbitals, made orthogonal by Löwdin's method, and our own script averages over energy, so counts and shares are approximate.", "A shell's centre is the mean energy of the middle 80% of its filled states, over all its element's atoms, and its marks are the means around their 10% and 90% points. Its count includes its share of the bonds, so a formally empty shell has one too.", "Energies are from the Fermi level, and states are counted down to −12 eV, or −17 for La 5d and Al 3p. A shell may have gaps between its marks, so its centre is a mean and needn't be a level. Weight in a distant band can pull a mark far out, and the centre too.", "Densities of states are of both spins, and are converged to about 5%, except beside narrow peaks and in dips. Those at the Fermi level are averaged over about 0.1 eV, so beside a steep edge they take in its tail.", "The rest of the states lies in shells that aren't named, such as most elements' outer s, or in no orbital, as between the atoms. Most metals' empty p shells aren't projected on, so their neighbours' counts and shares take in part of that weight.", "The d shell of La is wide enough to take in part of the neighbours' states, so its weight in the filled states and at the Fermi level can be too high.", "The f shell of La is empty in the free atom, so its count is mixed in from other states, and its weight in the filled states and at the Fermi level depends much on the projection.", "The remaining notes are on the crystal's structure and ground state.", "r²SCAN puts the magnetic metals Cr, Fe and Co too low in energy beside many of their compounds, so one that has been made can seem unstable, most of all where that element is among its competing phases.", "r²SCAN can give a metal moments that are too large, or that the real one lacks, and can choose the wrong order."], "values": {"filled_shells": {"La 5d": {"electrons_per_atom": 2.6, "centre_eV": -2.36, "lower_mark_eV": -4.9, "upper_mark_eV": -0.4}, "La 4f": {"electrons_per_atom": 0.2, "centre_eV": -1.55, "lower_mark_eV": -3.6, "upper_mark_eV": -0.3}, "Fe 3d": {"electrons_per_atom": 6.7, "centre_eV": -2.36, "lower_mark_eV": -4.0, "upper_mark_eV": -0.7}, "Al 3p": {"electrons_per_atom": 2.6, "centre_eV": -2.86, "lower_mark_eV": -6.0, "upper_mark_eV": -0.6}}, "states_at_the_fermi_level_per_eV_per_atom": 0.87, "mean_states_per_eV_per_atom_in_ranges_from_the_fermi_level": {"−1.5 to 0 eV": 1.2, "−0.3 to 0 eV": 1.03, "0 to 0.3 eV": 0.72, "0 to 1.5 eV": 0.79}, "shares_at_the_fermi_level_percent": {"Fe 3d": 68, "La 5d": 11, "Al 3p": 3, "La 4f": 1, "the rest": 17}, "states_at_the_fermi_level_per_eV_per_atom_of_its_element": {"La 5d": 0.55, "La 4f": 0.073, "Fe 3d": 0.79, "Al 3p": 0.34}}, "structure": {"cell": {"a": 5.184, "b": 9.181, "c": 8.042}, "sites": [["La", "4k", 0, 0, 0.2387], ["Fe", "2b", 0.5, 0, 0], ["Fe", "4e", 0.25, 0.25, 0], ["Fe", "4f", 0.25, 0.25, 0.5], ["Fe", "8n", 0, 0.3284, 0.247], ["Al", "2c", 0.5, 0, 0.5]], "relaxed_in": "r²SCAN", "starting_structure": "a guess, made by putting other elements into another crystal's structure, and relaxing or resizing it with learned potentials"}, "ground_state": {"method": "r²SCAN", "program": "our DFT code", "energy_above_hull_meV_per_atom": 135, "magnetic_order": "ferromagnetic"}, "notes_on_the_results": {"notes": ["Within 1.5 eV of the Fermi level the density of states, per eV and atom and averaged over about 0.1 eV, is highest (1.57) at −1.10 eV. Within 1.5 eV of the Fermi level it is lowest (0.51) at +0.55 eV."]}, "run_times": {"this_property": ["Our DFT code, r²SCAN single point with density of states (12 atoms, 320 k-points, 1,800-point k-mesh for the density of states, spin-polarised): 85 s on 16 vCPUs (AMD EPYC)."]}}